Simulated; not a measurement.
{"formula": "TlCeBr4", "space_group": "C2/c", "property": "refractive index and optical absorption", "method": {"name": "r²SCAN+U by independent particles, moved to HSE06's gap, without excitons, local fields, phonons or spin–orbit coupling", "program": "dft", "known_error": "We have no test on magnets, and in our tests on 54 other crystals with direct gaps over 1.2 eV, it missed the refractive index measured below the gap by 3% on average."}, "notes": ["Spin–orbit coupling, which is left out, splits a partly filled f shell, and may change the gap and this spectrum markedly.", "The onsets share the error of HSE06's gap. We have no test on such magnets, and in our tests on 44 magnetic insulators of 3d metals HSE06 missed the measured gap by 0.7 eV on average.", "The remaining notes are on the crystal's structure and ground state.", "In our tests on UO₂, CeO₂ and CeF₃, the gap in r²SCAN+U was about 1 to 3 eV too narrow (against the measured gaps in Chen and Kaltsoyannis, J. Phys. Chem. C 126, 11426, 2022; Lukens et al., Chemical Science, 2023; and Itoh et al., Journal of Luminescence, 2009).", "r²SCAN+U can choose the wrong magnetic order, or give one to a crystal that really has none."], "caution": "Some of these results are doubtful; see the notes after them.", "values": {"refractive_index_at_long_wavelengths": 1.8, "electronic_permittivity": 3.23, "refractive_index_at_589_nm": 1.83, "refractive_index_at_589_nm_by_polarisation": {"at 56° from c": 1.81, "along b": 1.82, "at 18° from a": 1.85}, "birefringence_at_long_wavelengths": 0.037, "birefringence_at_589_nm": 0.04, "abbe_number": 36, "onset_of_direct_absorption_at_1_per_μm_eV": 5.15, "onset_above_band_gap_eV": 0.92, "onset_of_direct_absorption_at_10_per_μm_eV": 6.28, "direct_absorption_at_589_nm_per_μm": 0, "efficiency_of_an_ideal_solar_cell_0.5_μm_thick_by_direct_absorption_percent": 0.0}, "structure": {"cell": {"a": 9.984, "b": 15.615, "c": 7.391, "beta": 127.32}, "sites": [["Tl", "4e", 0, 0.144, 0.25], ["Ce", "4e", 0, 0.5884, 0.25], ["Br", "8f", 0.1609, 0.2831, 0.6715], ["Br", "8f", 0.2266, 0.465, 0.2327]], "relaxed_in": "r²SCAN+U (U = 1 eV on Ce)", "starting_structure": "a calculated one from the Alexandria database"}, "ground_state": {"method": "r²SCAN+U", "program": "dft", "energy_above_hull_meV_per_atom": 49, "magnetic_order": "ferromagnetic", "kind_of_order_is_decided_in_this_method": false}, "notes_on_the_results": {"notes": ["Every transition is moved up by 2.25 eV, which makes the least direct gap 4.27 eV, as in HSE06. The band gap in HSE06 is 4.23 eV, and without phonons nothing is absorbed between the two.", "The transition across r²SCAN+U's least direct gap, at Γ, is forbidden or nearly so: its Kane energy 2|p|²/m is under 0.01 eV. The first transition at that point whose mean Kane energy is 1 eV or more lies 2.52 eV higher.", "Direct absorption that is under 1 per μm, but can still matter in a thick piece, begins at the least direct gap of 4.27 eV.", "Some polarisation reaches 1 per μm at 5.10 eV, and at 5.35 eV all of them do, a spread of 0.25 eV. The first polarisation lies at 8° from a and the last nearly perpendicular to the ab plane, 85° apart. In between, the strongest absorption falls back to 1.9 per μm, at 5.23 eV.", "Up to 11 eV, the mean ε₂, smoothed by 0.1 eV, has a peak of 5.9 at 7.8 eV.", "The shift exceeds the gap that it corrects, so the strength of the absorption near the edge is uncertain. Where that absorption is strong, the index is uncertain too, even at long wavelengths. In a magnet one shift for all transitions is crude, and those within an ion's own shell, which colour many such crystals, are missing. With Tl, spin–orbit coupling could lower the edge by anything from almost nothing to about 1.2 eV, and no value from this spectrum is corrected for that. If p, d or f levels of Tl form a band edge, spin–orbit coupling mixes them, which can brighten a weak or forbidden transition, though not one that parity forbids, and can shrink the spread between polarisations. r²SCAN+U misplaces the f levels of Ce, so the transitions from or to them are unreliable.", "The remaining notes are on the crystal's structure and ground state.", "The magnetic order is undecided, since the lowest states are too close to rank with confidence."]}, "run_times": {"this_property": ["HSE06 single point with band energies (12 atoms, 3×3×3 k-mesh, bands at 5 k-points, spin-polarised): 8.7 min on 16 vCPUs (Intel Xeon).", "r²SCAN+U single point with independent-particle optics, 2 runs (12 atoms, 90 k-points, spin-polarised): 1.7 min (1 k-point for the optics, 50 empty bands) and 12 min (101 empty bands, k·p interpolation between the k-points) on 16 vCPUs (Intel Xeon).", "Together these used 6.0 vCPU-hours."]}}